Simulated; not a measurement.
{"film": "amorphous In–Ga–Zn oxide (In:Ga:Zn = 2:2:1)", "defect": "one F in place of an O", "series": "F atoms in place of O in amorphous In–Ga–Zn oxide (In:Ga:Zn = 2:2:1), from site to site", "method": "Plane-wave PAW DFT in our DFT code, at the one k-point (¼, ¼, ¼) and at the film's own fixed lattice. r²SCAN found the structures, with the middle of a smooth cutoff at 330 eV in the searches and then at 540 eV. HSE06, DD-PBE0 and HISS are single points at those structures, at 510 eV. DD-PBE0 has 1/ε∞ = 0.278 of exact exchange, by the film's calculated ε∞, and HISS is a double range-separated hybrid. An even number of electrons was relaxed without spin, and then tested for a lower magnetic state in r²SCAN, but not in the hybrids. \"HSE06, relaxed\" is no single point, but has each structure converged again in HSE06. At each charge DFT relaxed starting structures about the site. Where a first round of those gave a form of the wanted sort, with an even number of electrons, a learned potential proposed more. The lowest form of that sort was taken, which needn't be the lowest in the cell. Where hops were searched, it then settled, step by step, into any lower minimum that it reaches with its charge kept, either over less than 0.2 eV or, if that minimum is no hop away, by a way no higher than its lowest hop. The film wasn't annealed about it. At +1 it's the ion F⁻ at the chosen O's site, or within 2.5 Å of it. At −1, r²SCAN searched for a form that traps two further electrons on metals, of which one lies within 4.2 Å of that site or of the ion. Where there is none, or the level (+1/−1) lies over the conduction edge, it's a shallow donor as far as this search shows, and any such trap is at most metastable. Its starts had the ion at or beside its site, so that form and level are for an ion that has had no time to diffuse away. Parting into a neutral vacancy and a distant ion is often lower, and is estimated apart, where both were calculated. That adds the vacancy's formation energy to that of the added ion that is its cell's lowest in r²SCAN, with no interaction or barrier. Charge 0 wasn't searched, since all three traps of one electron that we tested gave it to the band in a larger cell. A formation energy has the Fermi level at the same method's conduction edge, counts F from ½F₂ and O from ½O₂ at rest, and has Kumagai and Oba's correction for a charge's images. A level (q/q′) is the Fermi level at which those charges' lowest forms tie. Unless they say otherwise, levels are counted from the same method's conduction edge in the perfect cell, with its atoms at rest, so a positive one is in the band. The valence edge is that cell's highest filled level, and a level under it means that the holes would rather be in the band. Two charges' forms may lie at different places, and what is calculated from both then includes the energy of that move. The edges are from a 2×2×2 mesh through Γ. Electrons that spread over more than a quarter of the atoms are the band's, and give no value. Atoms' charges and spins, lengths and harmonic wavenumbers are r²SCAN's, the last with all but the defect's own atoms held. A free energy adds the ideal gases, those atoms' modes and an O₂'s spin states, less the chosen O's three modes for each O of the film that those atoms include or replace, and no other change in the film's vibrations or edges. To see whether the glass itself had relaxed, each of r²SCAN's forms was undone and relaxed, which can miss a gain. A form one hop away wasn't, and may include one. It's the end of a hop that was recorded, and others may end lower. In, Ga and Zn count as bonded to O, F or N within 2.65, 2.35 and 2.5 Å, and to Cl within 0.35 more. Two anions are bonded within 2.1 Å, or 2.3 with Cl. A metal's count of O leaves out an added O₂. Its bond to O is broken or made if it passes that length by 0.15 Å on both sides. Coordinates are in Å from the middle of the defect's anions, or from the O that has most of a lone hole, as are a form's distances to the chosen site and to other forms. The film's change leaves out any atom that is added or taken out, with its bonds.", "film's_making": "The film is modelled by 8 cubic, periodic and stoichiometric cells of 168 atoms, with no surface and no hydrogen of their own. A learned potential cooled each from a melt, at 10 K/ps from 1,900 to 700 K, at no pressure. r²SCAN relaxed the cells to zero pressure, though a cube keeps a shear stress of about 1 GPa, and aged them: it put a vacancy (neutral, and +2) or a proton at each O, or a hydride beside each metal atom, relaxed, undid that and relaxed again, and kept any form that was over 0.04 eV lower with no O–O or metal–metal bond. A wider search can still find lower ones. A sputtered or ALD film isn't made so, and its structure may differ.", "known_errors": "At 30 sites of ten such defects in three compositions, r²SCAN's search was repeated with up to twice the starts and other random shakes. Of their 55 forms, 51 kept their energy within 0.05 eV. The other four differed by 0.3 to 0.5 eV (20 to 35% of r²SCAN's mean gap), two each way, so a search can miss a lower form. The two that fell were among the five traps beside F or Cl, so the level (+1/−1) may well be too high, there by 0.15 eV. In cells four times as large, relaxed again in r²SCAN at the lower cutoff and with no new search, 55 formation energies moved by 0.13 eV, and 39 levels by 0.12 (root mean squares; both about 9% of that gap). Those of charged added O, of two holes and of two trapped electrons moved by up to 0.5. At the same structures, 16 r²SCAN levels differed in VASP by 0.04 eV, and 47 formation energies by 0.08 (root mean squares; 3 and 6% of that gap). From each method's conduction edge, 27 two-electron levels of added O, and of N, F or Cl in an O's place, lay on average 0.60 eV higher in r²SCAN than in the RPA with G₀W₀'s edge, and 0.42 higher in HSE06 (20 and 14% of G₀W₀'s gap). DD-PBE0's and HISS's differed from the RPA's by 2 and 4% of it (root mean squares).", "lab_check": "No energy or level of this defect in an amorphous film was compared with a measurement, so those and their trends with composition are unchecked. In crystals, the enthalpies of making ZnF₂ and GaF₃ from their metals' oxides and F₂, with O₂ given off, were compared with measured ones, at 298 K and with r²SCAN's harmonic modes. HSE06's were 2.5% off (0.05 eV for each F; a root mean square), within our bar of 0.2 eV, r²SCAN's and DD-PBE0's 3%, and HISS's 6%. In crystalline In₂O₃ and ZnO, r²SCAN's search found no form that traps further electrons. That agrees with measured films of In₂O₃ and (Mg,Zn)O, in which F is a shallow donor, though most of their F gives no carrier. HSE06's gap of amorphous InGaZnO₄ is 21% under measured ones, and DD-PBE0's and HISS's are 8 to 9% over.", "cell": {"atoms": "In28 Ga28 Zn14 O98", "side_Å": 12.82, "film's_density_g/cm³": 5.88}, "site": "cell 5, site 70 (In2Zn2), an O that was chosen at random, apart from its cell's others, though its defect then led to a lower form of the cell", "that_O_in_the_perfect_film": {"its_metals_(and_how_many_O_each_has)": "Zn at 1.98 Å (4 O), Zn at 1.99 Å (4 O), In at 2.13 Å (5 O), In at 2.33 Å (6 O)", "Bader_charge_e": -1.28, "electron's_potential_energy_over_the_mean_at_O_eV": 0.17, "atoms_within_3.5_Å_of_it_xyz": "O 0.00 0.00 0.00; Zn -1.04 -0.82 -1.47; Zn -0.03 -1.59 1.20; In -0.49 1.49 1.44; In 2.04 0.96 -0.56; O 0.50 2.30 -1.41; O -0.42 -0.35 2.72; O 1.72 1.59 1.50; O 0.34 -2.01 -2.18; O -0.72 -3.09 0.16; O 1.80 -1.73 2.01; O -1.19 0.37 -3.00; O -2.80 -1.39 -0.90; O 3.18 -0.94 -0.51; O 2.14 0.17 -2.62; Ga 2.20 -1.72 -2.01"}, "cell's_gap_eV": {"r²SCAN": 1.6, "HSE06": 2.69, "DD-PBE0": 3.66, "HISS": 3.65, "HSE06, relaxed": 2.75}, "calculated_static_permittivity_in_the_correction": 12.5, "charges": [{"charge": "+1", "starting_structures": "25", "it_is": "a fluoride ion", "its_anions": [{"atom": "F", "its_metals_(and_how_many_O_each_has)": "Zn at 2.05 Å (3 O), Zn at 2.12 Å (4 O), In at 2.34 Å (5 O)", "Bader_charge_e": -0.81}], "from_the_chosen_site_Å": 0.54, "film's_change": {"furthest_move": "In by 2.65 Å", "move_over_0.5_Å": "3 In, 1 Ga and 4 O", "bonds_broken": "4 In–O and 1 Ga–O", "bonds_made": "7 In–O, 1 Ga–O and 1 Zn–O"}, "atoms_within_3.5_Å_xyz": "F 0.00 0.00 0.00; Zn -1.39 -0.48 -1.43; Zn -0.37 -1.55 1.40; In 1.85 1.33 -0.52; O -0.10 -1.67 -2.25; O 0.24 2.51 -1.25; O 1.46 -1.31 2.07; O -1.04 -0.25 2.71; O 2.83 -0.58 -0.56; O -1.12 -2.77 0.11; O 1.78 1.92 1.48; Ga 1.76 -1.35 -2.04; O -3.00 -0.59 -0.31; O 1.79 0.54 -2.61; Ga 2.46 -2.15 0.65; In 1.11 0.76 3.10; O -1.54 0.75 -2.91; In -2.91 0.27 1.89", "its_own_atoms'_wavenumbers_cm⁻¹": [321, 294, 175], "formation_energy_eV": {"r²SCAN": -1.29, "HSE06": -0.86, "DD-PBE0": -0.4, "HISS": -0.24, "HSE06, relaxed": -0.83}, "of_which_the_images'_correction_in_r²SCAN_eV": 0.13, "to_add_for_a_free_energy_eV": {"against": "1 bar of F₂ and 0.2 bar of O₂"}}, {"charge": "−1", "starting_structures": "42, of which 28 shared their charge with a band, or had no bond to hold it", "it_is": "a fluoride ion, with two electrons trapped near it", "its_anions": [{"atom": "F", "its_metals_(and_how_many_O_each_has)": "Zn at 2.05 Å (3 O), Zn at 2.13 Å (4 O), In at 2.49 Å (3 O)", "Bader_charge_e": -0.82}], "trapped_electrons": {"of_the_highest_filled_level": "In with 3 O has 22% (and gains 0.63 e), In with 5 O has 9% (and gains 0.27 e)", "closest_of_those_metals": "In–In at 2.78 Å, against 3.05 in the perfect film"}, "from_the_chosen_site_Å": 0.21, "film's_change": {"furthest_move": "O by 1.16 Å", "move_over_0.5_Å": "2 O", "bonds_broken": "1 In–O", "bonds_made": "1 In–O"}, "atoms_within_3.5_Å_xyz": "F 0.00 0.00 0.00; Zn -1.05 -0.78 -1.58; Zn -0.22 -1.66 1.32; In -0.43 1.61 1.85; O 0.63 2.33 -1.36; In 2.41 1.28 -0.69; O -1.39 -0.57 2.38; O 0.38 -1.85 -2.28; O 1.66 -1.49 1.98; O -0.72 -3.01 0.02; O -2.75 -1.25 -0.91; O 2.30 1.81 1.32; O -1.11 0.55 -3.00; O 3.18 -0.75 -0.60; Ga 2.23 -1.53 -2.10", "its_own_atoms'_wavenumbers_cm⁻¹": [304, 256, 127], "trapped_electrons'_Kohn–Sham_level_from_the_conduction_edge_eV": {"r²SCAN": 0.07, "HSE06": -0.38, "DD-PBE0": -1.18, "HISS": -0.73, "HSE06, relaxed": -0.69}, "formation_energy_eV": {"r²SCAN": -0.09, "HSE06": -0.33, "DD-PBE0": -0.69, "HISS": -0.48, "HSE06, relaxed": -0.43}, "of_which_the_images'_correction_in_r²SCAN_eV": 0.09, "to_add_for_a_free_energy_eV": {"against": "1 bar of F₂ and 0.2 bar of O₂", "100 °C": -0.09}}], "between_the_charges'_forms_in_r²SCAN_Å": {"+1 and −1": 0.5}, "levels_from_the_conduction_edge_eV": {"(+1/−1)": {"r²SCAN": 0.6, "HSE06": 0.26, "DD-PBE0": -0.15, "HISS": -0.12, "HSE06, relaxed": 0.2}}, "stablest_of_these_charges_at_the_conduction_edge,_before_any_hop": {"r²SCAN": "+1", "HSE06": "+1", "DD-PBE0": "−1", "HISS": "−1", "HSE06, relaxed": "+1"}, "those_methods_agree_on_it": false, "notes": ["Adding this defect and undoing it lowered the cell by 0.63 eV in r²SCAN, so the search began again from the lower cell, in which the chosen O may have moved, and all values are counted from that.", "At charge +1, a lower form was kept from the search before that. Its film's change may include the difference between the two cells.", "At charge +1, the film doesn't go back once the defect is undone, but in r²SCAN stays 0.19 eV over where it began.", "At charge −1, in r²SCAN, the highest filled level lies over the conduction edge or within 0.3 eV of it, so in a larger cell the band may take its electrons.", "In r²SCAN, HSE06 and relaxed HSE06 it's a shallow donor here, unless the ion can leave its site behind, and this form at −1 is at most metastable."], "note_on_the_runs": "A run of rough relaxations has up to four, with the time of all and the steps of the longest.", "run_times": ["rough r²SCAN relaxations of a search, in our DFT code, 141 runs (168 atoms): 52 to 2,411 s each on 4 vCPUs (AMD EPYC, Intel Xeon).", "relaxations with a learned potential, and not DFT, 4 runs (168 atoms): 3 to 9 s each on one shared H100.", "r²SCAN relaxation and single point, in our DFT code, 7 runs (168 atoms): 196 to 697 s each on 8 vCPUs (AMD EPYC, Intel Xeon).", "single points in HSE06, DD-PBE0, HISS, with the search for lower states, in our DFT code, 3 runs (168 atoms): 42 to 52 s each on one H100.", "HSE06 relaxation and single point, in our DFT code, 3 runs (168 atoms): 24 to 41 s each on one H100.", "r²SCAN force constants by finite differences, in our DFT code, 3 runs (168 atoms): 179 to 273 s each on 8 vCPUs (AMD EPYC).", "the molecule F₂ in each method, with its modes, in our DFT code (2 atoms): 147 s on 8 vCPUs (AMD EPYC).", "the molecule O₂ in each method, in our DFT code (2 atoms): 53 s on one H100.", "rough r²SCAN relaxations of a search, in our DFT code (168 atoms): 48 s on 8 vCPUs (AMD EPYC).", "single points in r²SCAN, HSE06, DD-PBE0, HISS, with the search for lower states, in our DFT code (168 atoms): 140 s on one H100.", "single points in HSE06, with the search for lower states, in our DFT code (168 atoms): 42 s on one H100."]}